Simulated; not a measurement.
{"material": "amorphous Ge₈Te₆₀S₃₂", "nominal_atomic_percent": {"Ge": 8.0, "S": 32.0, "Te": 60.0}, "how_its_cells_were_made": "A learned potential (a NEP) cooled 6 melts of about 100 atoms (starting temperature 1200 K) at 0.7 K/ps, under 0.3 GPa, and another, PET-MAD, annealed them. VASP, in r²SCAN+rVV10 without spin, then relaxed each glass's atoms and volume at 0 K. The melts were cooled under a load, which was chosen to bring six trial glasses near their measured densities. So fast a quench leaves more disorder than a real glass has, and the composition may really crystallise or unmix.", "cell": "Number 6 of 6. One cell's values scatter about the glass's.", "atoms_in_the_cell": {"Ge": 8, "S": 32, "Te": 60}, "structure": {"method": "A learned potential's quench, last relaxed in r²SCAN+rVV10 by our DFT code.", "cubic_cell_side_angstrom": 14.762, "positions_angstrom": {"Ge": [[0.7, 1.17, 9.84], [4.05, 13.79, 4.58], [7.36, 4.21, 7.2], [6.51, 2.95, 10.42], [6.53, 0.68, 13.17], [3.47, 1.88, 11.73], [2.18, 1.33, 4.61], [12.13, 2.03, 10.02]], "S": [[2.27, 3.46, 3.9], [1.97, 2.34, 8.36], [6.03, 5.01, 11.06], [5.16, 4.45, 6.87], [7.82, 2.06, 12.0], [4.79, 1.62, 9.96], [12.97, 14.29, 2.65], [0.56, 3.99, 0.63], [3.94, 0.81, 5.92], [6.43, 13.37, 12.32], [6.91, 6.18, 14.5], [7.81, 2.56, 8.63], [14.6, 13.4, 14.17], [9.79, 14.66, 13.64], [14.12, 2.74, 10.76], [2.6, 14.53, 3.02], [12.09, 1.69, 7.79], [11.6, 0.13, 11.04], [4.45, 1.37, 13.64], [3.54, 12.0, 5.84], [1.96, 0.27, 11.42], [0.6, 3.64, 7.61], [2.56, 3.86, 12.07], [8.18, 3.56, 5.16], [10.51, 0.39, 7.8], [0.14, 1.14, 5.47], [10.63, 3.59, 10.6], [8.36, 6.13, 7.56], [5.79, 8.13, 2.79], [14.41, 14.11, 9.14], [6.13, 13.57, 3.85], [12.25, 6.08, 7.88]], "Te": [[13.11, 10.87, 2.29], [0.03, 10.27, 4.85], [9.89, 12.84, 4.27], [6.96, 8.94, 11.8], [11.15, 0.64, 4.32], [4.26, 12.02, 10.22], [6.3, 8.49, 14.54], [10.86, 2.04, 14.18], [7.84, 7.99, 3.95], [14.16, 1.5, 2.1], [3.65, 5.34, 10.35], [14.61, 1.05, 14.15], [11.41, 11.53, 6.39], [5.96, 11.23, 3.08], [13.38, 7.88, 6.54], [5.28, 5.94, 4.93], [11.52, 11.83, 14.7], [12.3, 5.13, 14.04], [1.87, 7.33, 7.19], [14.42, 8.37, 10.85], [3.03, 11.11, 12.6], [5.3, 11.67, 0.46], [9.07, 7.03, 11.56], [2.25, 12.86, 14.59], [9.48, 6.22, 14.54], [4.49, 7.69, 8.29], [13.22, 9.94, 8.35], [1.4, 13.11, 7.76], [8.22, 13.22, 10.57], [2.51, 3.05, 1.49], [8.39, 1.16, 4.9], [6.03, 3.99, 3.0], [11.53, 8.53, 2.94], [0.49, 6.76, 13.11], [11.64, 3.37, 2.63], [14.1, 8.81, 0.12], [3.23, 7.58, 13.52], [9.36, 13.48, 0.95], [2.04, 7.11, 2.94], [7.09, 13.48, 8.1], [11.23, 13.28, 9.16], [14.67, 13.43, 5.41], [13.82, 10.73, 12.13], [9.69, 5.97, 2.8], [9.08, 10.14, 2.62], [7.05, 10.83, 7.12], [11.94, 5.48, 11.3], [0.74, 5.64, 9.05], [13.95, 6.87, 2.18], [2.95, 10.04, 8.84], [11.21, 9.03, 11.88], [9.52, 9.93, 7.77], [8.57, 3.15, 0.74], [10.53, 5.45, 6.32], [4.6, 4.91, 0.85], [7.09, 0.79, 1.01], [2.78, 9.99, 4.54], [13.03, 4.48, 4.68], [2.65, 9.01, 1.1], [9.39, 10.58, 13.3]]}}, "density": {"method": "The volume that VASP's r²SCAN+rVV10 gave after the learned potential's quench.", "known_error": "It was about 4% under the measured density in 32 chalcogenide glasses and films.", "g_per_cm3": 4.78}, "thermal_conductivity": {"method": "Calculated by the harmonic theory of Allen and Feldman, in r²SCAN+rVV10 without spin, by our plane-wave PAW DFT code. That relaxed the cell's atoms again at its volume, to 0.003 eV/Å, and found its force constants by perturbation theory, at 300 eV and Γ. They were interpolated to 4×4×4 wavevectors. The long-ranged forces of the Born charges are left out in this cell, where the filled and empty levels at that k-point, which may be a defect's, lie within 0.5 eV, and the levels there are smeared by 0.05 eV. A mode's diffusivity sums its couplings to the others by the heat flux, and we gave that sum's delta function a Gaussian's standard deviation of 0.34 meV, which is four spacings of the lower half of the modes. The modes have Bose–Einstein statistics, and the structure is frozen at every temperature. Anharmonicity, the long free paths of sound waves, any electrons' heat and a film's interfaces are left out.", "known_error": "It usually reads low, and it failed its check on changes. For about 35 chalcogenide glasses and films at room temperature, it gave a median of about 0.75 of the measured value, and 0.6 to 1.15 for eight in ten. Most bulk selenides read about 0.7, as did Ge₂Sb₂Te₅, the best-measured film, while one laboratory's films and two Te-rich glasses mostly read high. It followed the changes among bulk Ge–Ga–Se glasses, but among like tellurides it did worse than assuming none. Other temperatures are unchecked, and many such glasses soften or crystallise below 600 K.", "at_300_k_w_per_m_k": 0.145, "along_x_y_and_z_at_300_k_w_per_m_k": [0.154, 0.153, 0.127], "by_temperature_w_per_m_k": {"100 K": 0.135, "150 K": 0.141, "200 K": 0.143, "250 K": 0.144, "300 K": 0.145, "400 K": 0.146, "500 K": 0.146, "600 K": 0.146}}, "run_times": ["r²SCAN+rVV10 relaxation, perturbation theory and Allen–Feldman sums in our DFT code (100 atoms): 909 s on 16 vCPUs (AMD EPYC)."]}